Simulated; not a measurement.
{"formula": "Na3As", "space_group": "P6_3/mmc", "property": "self-trapping of a carrier as a small polaron", "of": {"carrier": "hole"}, "method": {"name": "r²SCAN supercell at one k-point, searched from several distortions in PBEsol, with the carrier's self-interaction avoided by taking its energy from an orbital of the distorted, neutral cell and its forces from a run with a twentieth of it, and corrected for the cell's size", "program": "VASP 6.6.1, with our DFT code for the permittivities, and pydefect 0.10.1 for the correction", "known_error": "In 34 cases in oxides and halides, of which only three were free holes, it agreed with measurement on whether a carrier traps itself."}, "notes": ["A starting distortion around a single atom was calculated for As, and for no other element."], "caution": "Some of these results are doubtful; see the notes after them.", "structure": {"cell": {"a": 5.04, "c": 8.976}, "sites": [["Na", "2b", 0, 0, 0.25], ["Na", "4f", "1/3", "2/3", 0.5808], ["As", "2c", "1/3", "2/3", 0.25]], "relaxed_in": "r²SCAN", "starting_structure": "a calculated one from the Materials Project"}, "values": {"trapping_energy_eV": 0.0}, "ground_state": {"method": "r²SCAN", "program": "our DFT code", "energy_above_hull_meV_per_atom": 0, "magnetic_order": "none"}, "notes_on_the_results": {"notes": ["The supercell has 48 atoms, and its images lie 10.1 Å apart. In that cell, at one mean-value k-point, away from Γ, VASP relaxed one starting distortion with PBEsol, in which it never bound the hole, and then that one with r²SCAN. In r²SCAN, at that k-point, the undistorted cell's highest filled orbital is 96% on As, counting only what lies within spheres about the atoms.", "No self-trapped hole was found. Held on a single As (one with 11 Na neighbours), it costs 0.04 eV more than a free hole at the valence-band top, and is on the verge of spreading out. So the trapping energy is given as 0, though that cost is within this method's error. A large polaron, wider than the cell, isn't ruled out.", "The remaining notes are on the crystal's structure and ground state.", "At its size, the gap in r²SCAN is typically 20 to 40% too narrow, by our tests, and can be under half the real one."]}, "run_times": {"this_property": ["Our DFT code, r²SCAN single point (8 atoms, 75 k-points): 5 s on 4 vCPUs (Intel Xeon).", "Our DFT code, r²SCAN DFPT Γ-point phonons, permittivity and Born charges with their ground state (8 atoms, 320 k-points, further k-points of its own for the field's response): 54 s on 16 vCPUs (Intel Xeon).", "pydefect, finite-size charge corrections, 2 runs: 2 to 3 s each on 4 vCPUs (AMD EPYC)."]}}